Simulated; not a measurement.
{"formula": "Sc4BBr5", "space_group": "C2/m", "property": "plasma frequency and Fermi velocity", "method": {"name": "r²SCAN", "program": "The DFT code and BoltzTraP2 26.3.1", "known_error": "In our tests on 28 metals, its plasma frequencies missed the measured ones by 13% in the median and were mostly too high, most of all in the magnets Fe and FeSn, at 1.7 and 2.6 times the measured."}, "notes": ["BoltzTraP2 interpolated the bands from 2018 irreducible k-points. The sums over the Fermi surface are at 300 K, without spin–orbit coupling. The plasma frequency is Drude's, unscreened. All electrons are taken to have one mean free path λ, which isn't calculated. Correlations that make electrons heavier are left out."], "caution": "Some of these results are doubtful; see the notes after them.", "values": {"plasma_frequency_eV": 1.95, "rms_fermi_velocity_1e5_m_per_s": 2.76, "resistivity_times_mean_free_path_1e-16_ohm_m2": 39.1, "lowest_plasma_frequency_eV": 0.49, "highest_plasma_frequency_eV": 3.2, "resistivity_times_mean_free_path_along_best_axis_1e-16_ohm_m2": 14.9, "resistivity_times_mean_free_path_along_worst_axis_1e-16_ohm_m2": 476}, "structure": {"cell": {"a": 17.064, "b": 3.681, "c": 7.695, "beta": 102.93}, "sites": [["Sc", "4i", 0.1379, 0, 0.0715], ["Sc", "4i", 0.5002, 0, 0.2029], ["B", "2a", 0, 0, 0], ["Br", "2c", 0, 0, 0.5], ["Br", "4i", 0.3304, 0, 0.1671], ["Br", "4i", 0.335, 0, 0.6653]], "relaxed_in": "r²SCAN", "starting_structure": "a calculated one from the Open Quantum Materials Database"}, "ground_state": {"method": "r²SCAN", "program": "dft", "energy_above_hull_meV_per_atom": 0, "magnetic_order": "none"}, "notes_on_the_results": {"notes": ["The plasma frequency is 3.20 eV along b, 0.93 at 5° from c and 0.49 at 5° from the normal to the bc plane, with a root mean square of 1.95. On their own k-mesh, these sums have 0.45 states per eV and atom at the Fermi level.", "The resistivity times λ is 14.9 × 10⁻¹⁶ Ω m² along b, 138 at 5° from c and 476 at 5° from the normal to the bc plane, with a harmonic mean of 39.1.", "Its free electrons move almost only along one direction. Such a metal often opens a gap by a Peierls distortion, which needs a larger cell or less symmetry than the relaxation allows."]}, "run_times": {"this_property": ["r²SCAN single point with band energies, 7 runs (10 atoms, 225 k-points): from 13 s (bands at 112 k-points) to 69 s (bands at 2,018 k-points) on 16 vCPUs (Intel Xeon), summing to 3.1 min.", "BoltzTraP2, band interpolation and Boltzmann transport, 4 runs (10 atoms): from 2 s (2 bands, 112 irreducible k-points) to 15 s (3 bands, 2,018 irreducible k-points) on 4 vCPUs (Intel Xeon), summing to 23 s.", "Together these used 51 vCPU-minutes."]}}